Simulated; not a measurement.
{"formula": "Li2TeO4", "space_group": "P4_122", "property": "Bader charges", "method": {"name": "r²SCAN, with Bader's analysis of the density", "program": "our DFT code", "known_error": "In our tests on over 100 crystals, our DFT code's and VASP's mean charges of an element differed by 0.01 e in the median, and by about 0.3 e at most, in perchlorates, where our DFT code's match a calculation with all the electrons."}, "notes": ["Sites are numbered by element in the order of the structure's list, and are given only where an element's atoms differ by 0.05 e or more.", "A Bader charge is not an oxidation state: in a salt it's usually smaller, and in an alloy it also counts how the atoms share the space.", "Our own script averages the atoms' charges, and gives any maximum of the density on a bond between two like atoms of a non-metal or metalloid to those atoms.", "The values leave out spin–orbit coupling.", "The remaining notes are on the crystal's structure and ground state.", "The gap in r²SCAN is typically 20 to 30% too narrow, by our tests."], "structure": {"cell": {"a": 6.036, "c": 8.305}, "sites": [["Li", "4a", 0, 0.2076, 0], ["Li", "4c", 0.2455, 0.2455, 0.375], ["Te", "4b", 0.5, 0.2299, 0], ["O", "8d", 0.0309, 0.2683, 0.7446], ["O", "8d", 0.2751, 0.4808, 0.9841]], "relaxed_in": "r²SCAN", "starting_structure": "a calculated one from the Materials Project"}, "values": {"mean_charges_e": {"Li": 0.91, "Te": 3.37, "O": -1.3}, "charges_of_unlike_sites_e": {"O1": -1.33, "O2": -1.26}, "mean_basin_volumes_Å3": {"Li": 3.1, "Te": 8.8, "O": 15.2}}, "ground_state": {"method": "r²SCAN", "program": "our DFT code", "energy_above_hull_meV_per_atom": 0, "magnetic_order": "none"}, "run_times": {"this_property": ["Our DFT code, r²SCAN single point with Bader charges (28 atoms, 150 k-points): 39 s on 4 vCPUs (AMD EPYC)."]}}